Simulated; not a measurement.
{"formula": "AlSe", "space_group": "P6_3/mmc", "property": "Seebeck coefficient against doping and temperature", "of": {"carriers": "holes"}, "method": {"name": "Boltzmann equation at a constant relaxation time, on r²SCAN's bands with spin–orbit coupling and without rVV10", "program": "The DFT code and BoltzTraP2 26.3.1", "known_error": "In our only tests with gaps over 1 eV in r²SCAN, on three oxides and TiCoSb, whose gaps reach 2.2 eV, it fell short of all 14 measured coefficients, typically by a third. Our checks add no k-points between the lines that a note describes, so a value can occasionally be off by several times what they show, above all where many bands cross near an edge, as in a supercell."}, "notes": ["Each mass is that of one parabolic band with as many holes and the same conductivity or Seebeck coefficient.", "The values without an axis are for grains of all orientations side by side.", "While one sign of carrier conducts, the coefficient depends on how the relaxation time changes with energy, and not on its length. The second set of values has scattering in proportion to the density of states, which in doped crystals missed measurements by more, nearly always falling short, and sometimes had the wrong sign.", "The highest power factor is sought among the dopings of 10¹⁷ to 10²¹ per cm³ that give the coefficient the carriers' own sign, and leave the Fermi level within 0.5 eV of the gap.", "Doping only moves the Fermi level in the static crystal's bands, which is crude at 10²¹ per cm³. Phonon drag and polarons are left out, and whether the crystal can be so doped or so heated isn't calculated.", "The remaining notes are on the crystal's structure and ground state.", "The gap in r²SCAN+rVV10 is typically 20 to 30% too narrow, by our tests."], "structure": {"cell": {"a": 3.746, "c": 16.481}, "sites": [["Al", "4f", "1/3", "2/3", 0.1718], ["Se", "4f", "1/3", "2/3", 0.6023]], "relaxed_in": "r²SCAN+rVV10", "starting_structure": "a calculated one from the Alexandria database"}, "values": {"net_doping_per_cm3": [1e+18, 1e+19, 1e+20, 1e+21], "seebeck_coefficient_microvolt_per_K": {"300 K": [517, 320, 137, 32], "600 K": [598, 400, 208, 61], "900 K": [645, 447, 252, 86]}, "seebeck_coefficient_with_scattering_by_density_of_states_microvolt_per_K": {"300 K": [482, 286, 108, 18], "600 K": [562, 365, 175, 37], "900 K": [608, 410, 216, 52]}, "seebeck_coefficient_by_axis_microvolt_per_K": {"a": {"300 K": [545, 347, 161, 43], "600 K": [632, 434, 240, 82], "900 K": [681, 485, 289, 116]}, "c": {"300 K": [513, 316, 133, 28], "600 K": [592, 394, 202, 54], "900 K": [637, 439, 244, 75]}}, "conductivity_over_relaxation_time_1e18_per_ohm_m_s": {"300 K": [0.051, 0.51, 4.8, 36], "600 K": [0.046, 0.46, 4.5, 37], "900 K": [0.043, 0.43, 4.2, 35]}, "conductivity_over_relaxation_time_by_axis_1e18_per_ohm_m_s": {"a": {"300 K": [0.0092, 0.093, 1.0, 14], "600 K": [0.011, 0.11, 1.1, 14], "900 K": [0.012, 0.12, 1.2, 14]}, "c": {"300 K": [0.13, 1.3, 12, 81], "600 K": [0.12, 1.2, 11, 82], "900 K": [0.11, 1.1, 10, 78]}}, "undoped_seebeck_coefficient_microvolt_per_K": {"900 K": -93}, "undoped_seebeck_coefficient_with_scattering_by_density_of_states_microvolt_per_K": {"900 K": null}, "undoped_seebeck_coefficient_by_axis_microvolt_per_K": {"a": {"900 K": -661}, "c": {"900 K": 406}}, "undoped_conductivity_over_relaxation_time_1e18_per_ohm_m_s": {"900 K": 0.0016}, "undoped_conductivity_over_relaxation_time_by_axis_1e18_per_ohm_m_s": {"a": {"900 K": 0.0011}, "c": {"900 K": 0.0026}}, "undoped_carriers_of_each_sign_per_cm3": {"900 K": 1.8e+16}, "fermi_level_below_the_valence_band_top_eV": {"300 K": [-0.1, -0.03, 0.05, 0.29], "600 K": [-0.24, -0.12, 0.01, 0.28], "900 K": [-0.41, -0.23, -0.04, 0.27]}, "conductivity_mass_in_electron_masses": {"300 K": [0.55, 0.56, 0.59, 0.78], "600 K": [0.61, 0.61, 0.63, 0.77], "900 K": [0.65, 0.66, 0.67, 0.79]}, "seebeck_mass_in_electron_masses": {"300 K": [1.2, 1.2, 1.2, 1.1], "600 K": [1.1, 1.1, 1.1, 1.0], "900 K": [1.1, 1.1, 1.1, 1.0]}, "highest_power_factor_over_relaxation_time_1e10_W_per_m_K2_s": {"300 K": 9.0, "600 K": 21, "900 K": 33}, "doping_at_that_power_factor_per_cm3": {"300 K": 8e+19, "600 K": 2e+20, "900 K": 3e+20}, "seebeck_coefficient_at_that_power_factor_microvolt_per_K": {"300 K": 153, "600 K": 158, "900 K": 158}, "gap_of_these_bands_eV": 1.45}, "ground_state": {"method": "r²SCAN+rVV10", "program": "dft", "energy_above_hull_meV_per_atom": 11, "magnetic_order": "none"}, "notes_on_the_results": {"notes": ["The bands have a gap of 1.45 eV, against a gap of 1.47 eV without spin–orbit coupling.", "The sums count the calculated bands' states within 1.2 eV of the band edges, with BoltzTraP2's limit on the Fermi function's argument (fd._FD_XMAX) set to 60. For the second set, our script finds the mean squared velocity at each energy in bins of 0.005 meV, on up to eight randomly shifted k-meshes.", "BoltzTraP2 interpolated the bands from 275 k-points that symmetry leaves distinct, and misses further points near the edges by about 1 meV. The crystal's lattice planes lie up to 16.5 Å apart, so each k-point near a band edge was put on a line of 12 across the zone, at right angles to those planes. As a check, the sums were repeated with lines of half as many, and with a Fourier series that is smoother from one line to the next, each time with other random shifts. That changes the given tables of Seebeck coefficients and conductivities by 5% or less, with a coefficient's size taken as at least 86 μV/K and at most 500. Any that it changes by over 5%, or doesn't give, is null, as is an axis's coefficient wherever its conductivity is. So is any mass or power factor that rests on one, or itself changes by over 10%, or whose best doping isn't settled.", "The undoped values hang on the gap, and the coefficient above all on the assumption that electrons and holes have the same relaxation time. At 900 K they hold only for a perfect crystal, since a real one's defects can outnumber so few carriers. At 300 and 600 K so few carriers cross the gap that they aren't given."]}, "run_times": {"this_property": ["r²SCAN single point, 2 runs (8 atoms): 6 s (72 k-points) and 8 s (300 k-points) on 4 vCPUs (AMD EPYC).", "r²SCAN single point with band energies, 3 runs (8 atoms, 72 k-points): from 6 s (bands at 10 k-points) to 10 s (bands at 56 k-points) on 4 vCPUs (AMD EPYC), summing to 23 s.", "r²SCAN+SOC single point with band energies, 3 runs (8 atoms, 72 k-points): from 14 s (bands at 28 k-points) to 27 s (bands at 91 k-points) on 16 vCPUs (Intel Xeon), summing to 59 s.", "r²SCAN+SOC single point with band energies (8 atoms, 72 k-points, bands at 174 k-points): 89 s on 4 vCPUs (Intel Xeon).", "BoltzTraP2, band interpolation and Boltzmann transport, 3 runs (8 atoms, 4 bands): from 5 s (275 irreducible k-points) to 6 s (203 irreducible k-points) on 4 vCPUs (AMD EPYC), summing to 16 s.", "Together these used 25 vCPU-minutes."]}}